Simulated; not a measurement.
{"formula": "Rb2AgPuCl6", "space_group": "I4/m", "property": "effective masses", "method": {"name": "r²SCAN+rVV10 without spin–orbit coupling or phonons, as the bare bands' conductivity masses, averaged over each edge's carriers at 300 K", "program": "The DFT code and BoltzTraP2 26.3.1"}, "notes": ["A carrier's mass is the harmonic mean over directions.", "The distance to the next band is the least at one k-point, among the states within 0.1 eV of the edge.", "The masses are averaged over magnetic domains.", "A density-of-states mass is that of one band with both spins which would hold as many carriers.", "The moments are held in their order, which a real crystal may have lost at 300 K. Another order, even of nearly the same energy, can halve or double a heavy mass.", "Values are capped at 50 mₑ. A heavier mass is only rough, and the interpolation's noise can make it far too light.", "In reality an actinide's 5f bands are much changed by spin–orbit coupling and by correlation, which are left out, so the figures for any edge that is made of them are only a rough guide.", "Coordinates of k are in the reciprocal axes of the conventional cell.", "The remaining notes are on the crystal's structure and ground state.", "A partly filled 5f shell has several states in r²SCAN, and a calculation can end in one that is up to 0.1 eV per atom above the lowest, with another gap and another ranking of the magnetic orders.", "r²SCAN puts the filled 5f levels of plutonium too high and the empty ones too low, so the real gap may be much wider than r²SCAN's, as it was by 1.5 to 2 eV in our tests of three dioxides.", "With spin–orbit coupling a gap in r²SCAN+rVV10 is usually too narrow, so it needn't be nearer the real one than the gap without.", "r²SCAN+rVV10 can choose the wrong magnetic order, or give one to a crystal that really has none."], "caution": "Some of these results are doubtful; see the notes after them.", "structure": {"cell": {"a": 7.349, "c": 10.961}, "sites": [["Rb", "4d", 0, 0.5, 0.25], ["Ag", "2a", 0, 0, 0], ["Pu", "2b", 0, 0, 0.5], ["Cl", "4e", 0, 0, 0.2533], ["Cl", "8h", 0.1823, 0.3151, 0]], "relaxed_in": "r²SCAN+rVV10", "starting_structure": "a calculated one from the Open Quantum Materials Database"}, "values": {"electron_mass_mₑ": 10, "electron_masses_by_direction_mₑ": {"in the ab plane": 10, "along c": 9.7}, "electron_density_of_states_mass_mₑ": 7.6, "effective_density_of_conduction_states_at_300_K_per_cm3": 5.2e+20, "conduction_bottom_at": "zone-boundary point k = (0.5, 0, 0.5)", "distance_to_the_next_conduction_band_of_its_spin_eV": 0.0, "distance_to_the_conduction_bottom_of_the_other_spin_eV": 1.6, "hole_mass_mₑ": "over 50", "hole_masses_by_direction_mₑ": {"in the ab plane": "over 50", "along c": "over 50"}, "hole_density_of_states_mass_mₑ": 25, "effective_density_of_valence_states_at_300_K_per_cm3": 3.2e+21, "valence_top_at": "zone-boundary point k = (0.5, 0.5, 0)", "distance_to_the_next_valence_band_of_its_spin_eV": 0.19, "distance_to_the_valence_top_of_the_other_spin_eV": 1.2}, "ground_state": {"method": "r²SCAN+rVV10", "program": "dft", "energy_above_hull_meV_per_atom": 40, "magnetic_order": "ferromagnetic", "kind_of_order_is_decided_in_this_method": false}, "notes_on_the_results": {"notes": ["The valence band comes within 0.02 eV of its top at the zone-boundary point k = (0.5, 0, 0.5) too.", "Holes, whose edge lies at the zone-boundary point k = (0.5, 0.5, 0): 16000 mₑ in the ab plane and 43000 along c, with a harmonic mean of 20000. Their band comes within 0.02 eV of that edge at the zone-boundary point k = (0.5, 0, 0.5), where the gap counts as direct. Their density-of-states mass, that of one band with both spins which would hold as many carriers as all their valleys do, is 25.5 mₑ. At the edge's own wavevector, the next band of its spin lies 0.24 eV lower. Among the states within 0.1 eV of the edge, that vertical distance falls to about 0.19 eV. The other spin's edge lies about 1.20 eV lower.", "The gap of these bands, 1.08 eV, is well under HSE06's, 3.32, so their edges may be other states than the real ones, or have other shapes.", "The remaining notes are on the crystal's structure and ground state.", "The ground state's moments on plutonium are the spins alone, without the orbital moments that spin–orbit coupling brings. The real moments on plutonium, and their order, may be quite different, or they may vanish.", "The magnetic order is undecided, since the lowest states are too close to rank with confidence.", "A distortion to a lower symmetry strains the crystal by up to 0.3%, which is averaged out in the structure that is given."], "on_the_method": {"known_error": "We have no test on magnets or on bands as narrow as its electrons' and holes', whose masses depend strongly on the functional, and whose real carriers often hop as small polarons."}}, "run_times": {"this_property": ["r²SCAN+rVV10 single point with band energies, 6 runs (10 atoms, 5×5×5 k-mesh, spin-polarised): from 1.9 min (bands at 44 k-points) to 4.2 min (bands at 320 k-points) on 16 vCPUs (Intel Xeon), summing to 18 min.", "BoltzTraP2, band interpolation and Boltzmann transport (10 atoms, 6 bands, 370 irreducible k-points): 6 s on 4 vCPUs (AMD EPYC).", "Together these used 4.8 vCPU-hours."]}}